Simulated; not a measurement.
{"formula": "Ag7Au3Sn", "space_group": "P3m1", "property": "orbital make-up of the electronic states", "method": {"name": "r²SCAN, with Löwdin's projections of the states", "program": "our DFT code", "known_error": "In our tests on 61 crystals, our DFT code and VASP agreed within 0.05 eV on a centre and 1 point on a share nine times in ten, but another choice of orbitals often changes a share by 10 to 60% of itself, and typically moves a centre by 0.1 eV, or by 0.3 for an early metal's d and 0.7 for a metal's p."}, "notes": ["Our DFT code projects the states on free atoms' orbitals, made orthogonal by Löwdin's method, and our own script averages over energy, so counts and shares are approximate.", "A shell's centre is the mean energy of the middle 80% of its filled states, over all its element's atoms, and its marks are the means around their 10% and 90% points. Its count includes its share of the bonds, so a formally empty shell has one too.", "Energies are from the Fermi level, and states are counted down to −12 eV, or −17 for Sn 5s and Sn 5p. A shell may have gaps between its marks, so its centre is a mean and needn't be a level. Weight in a distant band can pull a mark far out, and the centre too.", "Densities of states are of both spins, and are converged to about 5%, except beside narrow peaks and in dips. Those at the Fermi level are averaged over about 0.1 eV, so beside a steep edge they take in its tail.", "These states are calculated without spin–orbit coupling, which would split Au 5d and Sn 5p."], "caution": "Some of these results are doubtful; see the notes after them.", "structure": {"cell": {"a": 5.804, "c": 7.092}, "sites": [["Ag", "1a", 0, 0, 0], ["Ag", "3d", 0.5032, 0.4968, 0.0039], ["Ag", "3d", 0.8317, 0.1683, 0.6641], ["Au", "3d", 0.1649, 0.8351, 0.3283], ["Sn", "1b", "1/3", "2/3", 0.6554]], "relaxed_in": "r²SCAN", "starting_structure": "a calculated one from the Alexandria database"}, "values": {"filled_shells": {"Ag 4d": {"electrons_per_atom": 9.9, "centre_eV": -4.87, "lower_mark_eV": -6.2, "upper_mark_eV": -3.4}, "Au 5d": {"electrons_per_atom": 9.8, "centre_eV": -4.35, "lower_mark_eV": -6.1, "upper_mark_eV": -2.9}, "Sn 5s": {"electrons_per_atom": 1.6, "centre_eV": -7.79, "lower_mark_eV": -9.8, "upper_mark_eV": -1.7}, "Sn 5p": {"electrons_per_atom": 3.2, "centre_eV": -3.81, "lower_mark_eV": -6.8, "upper_mark_eV": -0.6}}, "states_at_the_fermi_level_per_eV_per_atom": 0.26, "mean_states_per_eV_per_atom_in_ranges_from_the_fermi_level": {"−1.5 to 0 eV": 0.26, "−0.3 to 0 eV": 0.26, "0 to 0.3 eV": 0.27, "0 to 1.5 eV": 0.27}, "shares_at_the_fermi_level_percent": {"Sn 5p": 19, "Ag 4d": 10, "Au 5d": 8, "Sn 5s": 4, "the rest": 61}, "states_at_the_fermi_level_per_eV_per_atom_of_its_element": {"Ag 4d": 0.039, "Au 5d": 0.071, "Sn 5s": 0.1, "Sn 5p": 0.52}}, "ground_state": {"method": "r²SCAN", "program": "our DFT code", "energy_above_hull_meV_per_atom": 99, "magnetic_order": "none"}, "notes_on_the_results": {"notes": ["Within 1.5 eV of the Fermi level the density of states, per eV and atom and averaged over about 0.1 eV, is highest (0.38) at −1.00 eV. It stays above half of that from −1.18 to −0.68 eV. Within 1.5 eV of the Fermi level it is lowest (0.15) at −1.30 eV.", "The rest of the states lies in shells that aren't named, such as most elements' outer s, or in no orbital, as between the atoms. At the Fermi level it is so large that the named shells are a poor description. Most metals' empty p shells aren't projected on, so their neighbours' counts and shares take in part of that weight."]}, "run_times": {"this_property": ["Our DFT code, r²SCAN single point with density of states (11 atoms, 245 k-points, 1,690-point k-mesh for the density of states): 73 s on 16 vCPUs (Intel Xeon)."]}}